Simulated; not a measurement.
{"formula": "Sr2AgZn", "space_group": "Fm-3m", "property": "plasma frequency and Fermi velocity", "method": {"name": "r²SCAN", "program": "The DFT code and BoltzTraP2 26.3.1", "known_error": "In our tests on 28 metals, its plasma frequencies missed the measured ones by 13% in the median and were mostly too high, most of all in the magnets Fe and FeSn, at 1.7 and 2.6 times the measured."}, "notes": ["BoltzTraP2 interpolated the bands from 413 irreducible k-points. The sums over the Fermi surface are at 300 K, without spin–orbit coupling. The plasma frequency is Drude's, unscreened. All electrons are taken to have one mean free path λ, which isn't calculated. Correlations that make electrons heavier are left out."], "caution": "The crystal's structure or ground state is in some doubt; see the notes after the results.", "structure": {"cell": {"a": 7.786}, "sites": [["Sr", "8c", 0.25, 0.25, 0.25], ["Ag", "4a", 0, 0, 0], ["Zn", "4b", 0.5, 0.5, 0.5]], "relaxed_in": "r²SCAN", "starting_structure": "a calculated one from the Alexandria database"}, "values": {"plasma_frequency_eV": 5.1, "rms_fermi_velocity_1e5_m_per_s": 5.88, "resistivity_times_mean_free_path_1e-16_ohm_m2": 12.1}, "ground_state": {"method": "r²SCAN", "program": "dft", "energy_above_hull_meV_per_atom": 65, "magnetic_order": "none"}, "notes_on_the_results": {"notes": ["On their own k-mesh, these sums have 0.85 states per eV and atom at the Fermi level.", "The remaining notes are on the crystal's structure and ground state.", "Another structure of this formula, one from OQMD in space group Amm2, lies 61 meV per atom below the crystal."]}, "run_times": {"this_property": ["r²SCAN single point with band energies, 7 runs (4 atoms, 7×7×7 k-mesh): from 4 s (bands at 72 k-points) to 24 s (bands at 320 k-points) on 4 vCPUs, summing to 1.9 min.", "BoltzTraP2, band interpolation and Boltzmann transport, 4 runs (4 atoms, 3 bands): from 8 s (35 irreducible k-points) to 18 s (413 irreducible k-points) on 4 vCPUs, summing to 44 s.", "Together these used 11 vCPU-minutes."]}}